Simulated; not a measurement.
{"formula": "Mg(ClO4)2·2H2O", "space_group": "C2/m", "property": "infrared spectrum", "method": {"name": "r²SCAN+rVV10, from the harmonic vibrations at Γ and the Born charges, with the response to a field in r²SCAN", "program": "dft", "known_error": "In our tests of r²SCAN on 200 measured infrared and Raman lines of 41 crystals, half of the frequencies were within 1.6% and nine in ten within 7%, soft ones worst, but no intensity was compared with a measurement."}, "notes": ["By symmetry, the optical modes are 14Ag + 10Bg, seen in Raman spectra alone; and 10Au + 14Bu, seen in infrared spectra alone.", "Only a few kinds of bond are examined in naming a mode's motion, so it may also stretch others.", "The lines are at their harmonic, transverse frequencies, and a negative one is imaginary. Stability away from Γ wasn't calculated. Intensities are areas, averaged over directions and for a mole of the formula as it's written. A relative one has the largest as 100, and is null where symmetry forbids the line. Brackets give the direction of the field that is absorbed. Only the main shares of the kinetic energy are given.", "Harmonic stretches of bonds to H lie several per cent above the real ones.", "The remaining notes are on the crystal's structure and ground state.", "The gap in r²SCAN+rVV10 is typically 20 to 30% too narrow, by our tests."], "caution": "Some of these results are doubtful; see the notes after them.", "structure": {"cell": {"a": 13.952, "b": 5.232, "c": 5.235, "beta": 108.27}, "sites": [["Mg", "2a", 0, 0, 0], ["H", "8j", 0.1539, 0.1484, 0.8249], ["Cl", "4i", 0.3754, 0, 0.6743], ["O", "4i", 0.1207, 0, 0.8675], ["O", "4i", 0.3244, 0, 0.8736], ["O", "4i", 0.3062, 0, 0.4061], ["O", "8j", 0.0598, 0.2756, 0.2922]], "relaxed_in": "r²SCAN+rVV10", "starting_structure": "a calculated one from the Materials Project"}, "values": {"infrared_active_lines": 24, "strongest_line_cm-1": null, "as_calculated_for_the_unstable_structure": {"strongest_line_cm-1": 1113, "its_intensity_km_per_mol": 1260, "total_intensity_km_per_mol": 8402, "highest_polar_longitudinal_frequency_cm-1": 3811, "lines": [{"frequency_cm-1": -56, "symmetry": "Bg", "relative_intensity": null, "raman_active": true, "kinetic_energy": "O 95%", "motion": "turns ClO₄ groups"}, {"frequency_cm-1": 41, "symmetry": "Ag", "relative_intensity": null, "raman_active": true, "kinetic_energy": "O 76%, Cl 24%", "motion": "shifts ClO₄ groups"}, {"frequency_cm-1": 47, "symmetry": "Bu (⊥ b)", "relative_intensity": 2, "raman_active": false, "kinetic_energy": "O 91%", "motion": "turns ClO₄ groups"}, {"frequency_cm-1": 69, "symmetry": "Au (∥ b)", "relative_intensity": 0, "raman_active": false, "kinetic_energy": "O 90%", "motion": "turns ClO₄ groups"}, {"frequency_cm-1": 90, "symmetry": "Ag", "relative_intensity": null, "raman_active": true, "kinetic_energy": "O 83%, Cl 17%"}, {"frequency_cm-1": 107, "symmetry": "Bg", "relative_intensity": null, "raman_active": true, "kinetic_energy": "O 77%, Cl 18%"}, {"frequency_cm-1": 144, "symmetry": "Au (∥ b)", "relative_intensity": 0, "raman_active": false, "kinetic_energy": "O 69%, H 23%"}, {"frequency_cm-1": 151, "symmetry": "Bg", "relative_intensity": null, "raman_active": true, "kinetic_energy": "O 78%"}, {"frequency_cm-1": 157, "symmetry": "Ag", "relative_intensity": null, "raman_active": true, "kinetic_energy": "O 84%", "motion": "shifts H₂O groups"}, {"frequency_cm-1": 159, "symmetry": "Bu (⊥ b)", "relative_intensity": 5, "raman_active": false, "kinetic_energy": "O 91%", "motion": "shifts H₂O groups"}, {"frequency_cm-1": 166, "symmetry": "Bg", "relative_intensity": null, "raman_active": true, "kinetic_energy": "O 89%", "motion": "turns ClO₄ groups"}, {"frequency_cm-1": 166, "symmetry": "Au (∥ b)", "relative_intensity": 0, "raman_active": false, "kinetic_energy": "H 55%, O 41%"}, {"frequency_cm-1": 180, "symmetry": "Bu (⊥ b)", "relative_intensity": 20, "raman_active": false, "kinetic_energy": "O 44%, Mg 28%, H 22%"}, {"frequency_cm-1": 194, "symmetry": "Ag", "relative_intensity": null, "raman_active": true, "kinetic_energy": "O 83%, Cl 17%"}, {"frequency_cm-1": 194, "symmetry": "Au (∥ b)", "relative_intensity": 4, "raman_active": false, "kinetic_energy": "O 63%, H 32%"}, {"frequency_cm-1": 209, "symmetry": "Bu (⊥ b)", "relative_intensity": 89, "raman_active": false, "kinetic_energy": "H 72%, O 22%", "motion": "turns H₂O groups"}, {"frequency_cm-1": 284, "symmetry": "Bg", "relative_intensity": null, "raman_active": true, "kinetic_energy": "H 91%", "motion": "turns H₂O groups"}, {"frequency_cm-1": 293, "symmetry": "Au (∥ b)", "relative_intensity": 17, "raman_active": false, "kinetic_energy": "Mg 68%, O 26%", "motion": "stretches Mg–O"}, {"frequency_cm-1": 316, "symmetry": "Bu (⊥ b)", "relative_intensity": 6, "raman_active": false, "kinetic_energy": "Mg 79%", "motion": "stretches Mg–O"}, {"frequency_cm-1": 334, "symmetry": "Ag", "relative_intensity": null, "raman_active": true, "kinetic_energy": "H 76%, O 21%", "motion": "turns H₂O groups"}, {"frequency_cm-1": 362, "symmetry": "Ag", "relative_intensity": null, "raman_active": true, "kinetic_energy": "O 71%, H 28%", "motion": "shifts H₂O groups"}, {"frequency_cm-1": 446, "symmetry": "Ag", "relative_intensity": null, "raman_active": true, "kinetic_energy": "O 99%", "motion": "bends ClO₄ groups"}, {"frequency_cm-1": 448, "symmetry": "Bu (⊥ b)", "relative_intensity": 1, "raman_active": false, "kinetic_energy": "O 97%", "motion": "bends ClO₄ groups"}, {"frequency_cm-1": 478, "symmetry": "Bg", "relative_intensity": null, "raman_active": true, "kinetic_energy": "O 87%", "motion": "bends ClO₄ groups"}, {"frequency_cm-1": 492, "symmetry": "Au (∥ b)", "relative_intensity": 11, "raman_active": false, "kinetic_energy": "O 90%", "motion": "bends ClO₄ groups"}, {"frequency_cm-1": 506, "symmetry": "Bu (⊥ b)", "relative_intensity": 5, "raman_active": false, "kinetic_energy": "Mg 53%, O 41%", "motion": "stretches Mg–O"}, {"frequency_cm-1": 519, "symmetry": "Bg", "relative_intensity": null, "raman_active": true, "kinetic_energy": "H 74%, O 26%", "motion": "turns H₂O groups"}, {"frequency_cm-1": 525, "symmetry": "Au (∥ b)", "relative_intensity": 48, "raman_active": false, "kinetic_energy": "H 73%, O 22%", "motion": "turns H₂O groups"}, {"frequency_cm-1": 603, "symmetry": "Bu (⊥ b)", "relative_intensity": 7, "raman_active": false, "kinetic_energy": "O 76%, Cl 23%", "motion": "bends ClO₄ groups"}, {"frequency_cm-1": 617, "symmetry": "Ag", "relative_intensity": null, "raman_active": true, "kinetic_energy": "O 80%, Cl 20%", "motion": "bends ClO₄ groups"}, {"frequency_cm-1": 627, "symmetry": "Bg", "relative_intensity": null, "raman_active": true, "kinetic_energy": "O 76%, Cl 24%", "motion": "bends ClO₄ groups"}, {"frequency_cm-1": 635, "symmetry": "Au (∥ b)", "relative_intensity": 0, "raman_active": false, "kinetic_energy": "O 74%, Cl 21%", "motion": "bends ClO₄ groups"}, {"frequency_cm-1": 645, "symmetry": "Bu (⊥ b)", "relative_intensity": 9, "raman_active": false, "kinetic_energy": "O 77%, Cl 20%", "motion": "bends ClO₄ groups"}, {"frequency_cm-1": 645, "symmetry": "Ag", "relative_intensity": null, "raman_active": true, "kinetic_energy": "O 79%, Cl 19%", "motion": "bends ClO₄ groups"}, {"frequency_cm-1": 973, "symmetry": "Bu (⊥ b)", "relative_intensity": 6, "raman_active": false, "kinetic_energy": "O 99%", "motion": "stretches Cl–O symmetrically"}, {"frequency_cm-1": 975, "symmetry": "Ag", "relative_intensity": null, "raman_active": true, "kinetic_energy": "O 100%", "motion": "stretches Cl–O symmetrically"}, {"frequency_cm-1": 1041, "symmetry": "Bg", "relative_intensity": null, "raman_active": true, "kinetic_energy": "O 58%, Cl 42%", "motion": "stretches Cl–O antisymmetrically"}, {"frequency_cm-1": 1087, "symmetry": "Au (∥ b)", "relative_intensity": 99, "raman_active": false, "kinetic_energy": "O 56%, Cl 43%", "motion": "stretches Cl–O antisymmetrically"}, {"frequency_cm-1": 1113, "symmetry": "Bu (⊥ b)", "relative_intensity": 100, "raman_active": false, "kinetic_energy": "O 59%, Cl 40%", "motion": "stretches Cl–O antisymmetrically"}, {"frequency_cm-1": 1161, "symmetry": "Ag", "relative_intensity": null, "raman_active": true, "kinetic_energy": "O 57%, Cl 42%", "motion": "stretches Cl–O antisymmetrically"}, {"frequency_cm-1": 1171, "symmetry": "Bu (⊥ b)", "relative_intensity": 94, "raman_active": false, "kinetic_energy": "O 56%, Cl 44%", "motion": "stretches Cl–O antisymmetrically"}, {"frequency_cm-1": 1172, "symmetry": "Ag", "relative_intensity": null, "raman_active": true, "kinetic_energy": "O 55%, Cl 44%", "motion": "stretches Cl–O antisymmetrically"}, {"frequency_cm-1": 1620, "symmetry": "Ag", "relative_intensity": null, "raman_active": true, "kinetic_energy": "H 92%", "motion": "bends H₂O groups"}, {"frequency_cm-1": 1645, "symmetry": "Bu (⊥ b)", "relative_intensity": 41, "raman_active": false, "kinetic_energy": "H 91%", "motion": "bends H₂O groups"}, {"frequency_cm-1": 3730, "symmetry": "Ag", "relative_intensity": null, "raman_active": true, "kinetic_energy": "H 96%", "motion": "stretches O–H symmetrically"}, {"frequency_cm-1": 3733, "symmetry": "Bu (⊥ b)", "relative_intensity": 29, "raman_active": false, "kinetic_energy": "H 96%", "motion": "stretches O–H symmetrically"}, {"frequency_cm-1": 3796, "symmetry": "Au (∥ b)", "relative_intensity": 74, "raman_active": false, "kinetic_energy": "H 92%", "motion": "stretches O–H antisymmetrically"}, {"frequency_cm-1": 3798, "symmetry": "Bg", "relative_intensity": null, "raman_active": true, "kinetic_energy": "H 93%", "motion": "stretches O–H antisymmetrically"}]}}, "ground_state": {"method": "r²SCAN+rVV10", "program": "dft", "energy_above_hull_meV_per_atom": 47, "magnetic_order": "none"}, "notes_on_the_results": {"notes": ["The second strongest line, at 1087 cm⁻¹, is 99% as strong as the strongest, so a small error could make them change places. No line or strength counts as a value, since the structure is unstable.", "The Born charges, as means over directions and each element's atoms, are 2.28 for Mg, 0.52 for H, 3.32 for Cl and −1.10 for O. A line's dipole needn't follow from the mean Born charges, since their principal values run from 1.85 to 2.69 for Mg and from −2.16 to −0.67 for O.", "An imaginary frequency means that in r²SCAN+rVV10 the crystal would distort along that vibration. Moving the atoms along the vibration at 56i cm⁻¹ would lower the space group to P-1."]}, "run_times": {"this_property": ["r²SCAN+rVV10 finite-difference Γ-point phonons with their ground state (17 atoms, 60 k-points): 99 s on 16 vCPUs (Intel Xeon).", "r²SCAN DFPT permittivity and Born charges with their ground state (17 atoms, 60 k-points, further k-points of its own for the field's response): 12 s on 4 vCPUs (Intel Xeon 6975P-C).", "Together these used 27 vCPU-minutes."]}}